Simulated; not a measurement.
{"formula": "La2Ir4AlSn3", "space_group": "P-4m2", "property": "optical response and colour of a metal", "method": {"name": "r²SCAN", "program": "dft", "known_error": "In our tests on 21 metals, its reflectance near 633 nm missed the measured one by 4 percentage points in the median, but by 19 to 28 in copper, TiN and AuAl₂, and in an earlier test by 38 in VN."}, "notes": ["The spectrum is that of independent particles, without local fields or spin–orbit coupling. The free electrons' damping isn't calculated, but taken as 0.1 eV. The transitions between bands are smeared by 0.1 eV, and their lifetimes, which would smooth peaks and dips, are left out.", "A reflectance is a flat surface's at normal incidence, and the colour is that of its mirror reflection in daylight. They and ε are means over polarisations. The film is free-standing and has that mean ε, and the sunlight is AM1.5G. The sphere is far smaller than the wavelength, and a value for a range is a mean over photon energy.", "r²SCAN misplaces the f levels of La, so the transitions from or to them are unreliable.", "The lowest plasmon is taken as the first energy at which ε₁ rises through zero with an ε₂ under 2, or under 5 if that zero is sharp. The strongest peak of energy loss can lie far higher. Over 8 eV ε₁ often grazes zero, so the plasmon can be many eV wide, and another zero could have counted. Its energy hasn't been tested against measurement."], "values": {"unscreened_plasma_energy_of_free_electrons_eV": 3.63, "least_unscreened_plasma_energy_over_polarisations_eV": 2.69, "polarisation_of_plasmon_and_onset": "across c", "lowest_plasmon_eV": 14.52, "interband_onset_eV": null, "reflectance_percent": {"450 nm": 48, "550 nm": 50, "633 nm": 49, "650 nm": 49}, "permittivity_at_633_nm": {"ε1": 2.3, "ε2": 17}, "interband_ε2": {"0.5 eV": 42, "0.75 eV": 42, "1 eV": 26, "1.25 eV": 27, "1.5 eV": 20, "2 eV": 17, "3 eV": 12, "5 eV": 7.8}, "colour_CIELAB": {"L*": 75, "a*": -1, "b*": 1, "C*": 1}, "sunlight_absorbed_by_an_opaque_piece_percent": 45, "daylight_through_a_10_nm_film_percent": 27, "width_of_hyperbolic_range_eV": 0.0, "absorption_of_a_small_sphere_in_water_um2_per_um3": {"400 to 700 nm": 17, "700 to 1350 nm": 6.2}, "mean_interband_ε2_from_800_to_2500_nm": 31}, "structure": {"cell": {"a": 4.41, "c": 10.919}, "sites": [["La", "2g", 0, 0.5, 0.2531], ["Ir", "1a", 0, 0, 0], ["Ir", "1b", 0.5, 0.5, 0], ["Ir", "2g", 0, 0.5, 0.6285], ["Al", "1c", 0.5, 0.5, 0.5], ["Sn", "1d", 0, 0, 0.5], ["Sn", "2g", 0, 0.5, 0.8683]], "relaxed_in": "r²SCAN", "starting_structure": "a guess, made by putting other elements into a known structure and scaling its cell"}, "ground_state": {"method": "r²SCAN", "program": "dft", "energy_above_hull_meV_per_atom": 89, "magnetic_order": "none"}, "notes_on_the_results": {"notes": ["The free electrons' plasma energy is 3.63 eV (4.0 across c and 2.7 along c). The plasmon is given for light polarised across c, where the crystal conducts best. That polarisation's ε₁ first rises through zero at 0.93 eV, but with an ε₂ of 20 that is too damped to count as a plasmon. The lowest zero that is sharp, or has little loss, is the plasmon at 14.52 eV.", "Up to 8 eV, the mean ε₂ of the transitions between bands has a local peak of 7.1 at 7.3 eV. For light polarised across c, the ε₂ of the transitions between bands is already over 1 at 0.3 eV, the lowest energy that is looked at, so no onset is given. A clear window, in which it stays under 1 just above the plasmon, is looked for only where the plasmon lies under 5 eV.", "At 633 nm, depending on the polarisation, it reflects 51% across c and 45% along c, a contrast of 6 points.", "The absorption of a small sphere of it in water has no strong, clear peak between 0.5 and 5 eV, but rises to 51 μm² per μm³ by 5 eV. The sphere's plasmon needs ε₁ near −3.5 and a small ε₂.", "From 0.94 eV to 1.93 eV, ε₁ is negative for one polarisation and positive for another, and that is the widest of several such stretches. But to count as hyperbolic it has to be larger in size than ε₂ in both, and no such range is 0.05 eV wide. Within that stretch it comes nearest at 1.04 eV, where ε is 5.5 + 23i across c and −17 + 35i along c."]}, "run_times": {"this_property": ["r²SCAN single point with independent-particle optics (10 atoms, 294 k-points, 147-point k-mesh for the optics, 176 bands, k·p interpolation between the k-points): 1.8 min on 4 vCPUs (AMD EPYC)."]}}